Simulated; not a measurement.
{"formula": "Sr3Mn2WO9", "space_group": "P-3m1", "property": "electric field gradients and quadrupole couplings", "method": {"name": "r²SCAN+U (U = 1.7 eV on Mn and 3 eV on W)", "program": "dft", "known_error": "In our tests on 74 crystals, none a known magnet or with a U, 83 quadrupole couplings lay typically 10% from the measured ones, but small ones can be far off, and in four salts with nearly degenerate d orbitals Fe's Mössbauer splittings were mostly 1.6 to 3 times too large."}, "notes": ["The gradients are for atoms at rest. Vzz is the tensor's principal value of largest size. A coupling is the size of eQVzz/h, for the isotope's tabulated quadrupole moment Q (Stone, IAEA, INDC(NDS)-0833, 2021). A site's number counts its element's sites in the structure's order.", "Spin–orbit coupling is left out, which can move the gradients at and beside W. In our tests it moved some heavy elements' by next to nothing, and Bi's in Bi₂Se₃ by over half.", "We haven't compared a gradient at W with measurement, so the known error doesn't cover it.", "The gradients are those of the magnetic state, whose order, uneven filling of the orbitals or slight distortion can give a site a gradient or an asymmetry that the structure's symmetry forbids. Where it makes a site's atoms differ, the largest is given. An NQR line leaves out the hyperfine field of that order, which would split it.", "The remaining notes are on the crystal's structure and ground state.", "r²SCAN+U can choose the wrong magnetic order, or give one to a crystal that really has none."], "caution": "Some of these results are doubtful; see the notes after them.", "values": {"sites": {"Sr1": {"Vzz_1e21_V_per_m2": 3.02, "asymmetry": 0.0, "isotope": "87Sr", "quadrupole_coupling_size_MHz": 22.3, "highest_NQR_line_MHz": 3.72}, "Sr2": {"Vzz_1e21_V_per_m2": -1.18, "asymmetry": 0.0, "isotope": "87Sr", "quadrupole_coupling_size_MHz": 8.67, "highest_NQR_line_MHz": 1.44}, "Mn": {"Vzz_1e21_V_per_m2": -0.43, "asymmetry": 0.0, "Vzz_axis": "along c", "isotope": "55Mn", "quadrupole_coupling_size_MHz": 3.43, "highest_NQR_line_MHz": 1.03}, "W": {"Vzz_1e21_V_per_m2": -0.33, "asymmetry": 0.0}, "O1": {"Vzz_1e21_V_per_m2": 10.4, "asymmetry": 0.0, "isotope": "17O", "quadrupole_coupling_size_MHz": 6.46, "highest_NQR_line_MHz": 1.94}, "O2": {"Vzz_1e21_V_per_m2": 2.96, "asymmetry": 0.01, "isotope": "17O", "quadrupole_coupling_size_MHz": 1.83, "highest_NQR_line_MHz": 0.55}}}, "structure": {"cell": {"a": 5.564, "c": 6.859}, "sites": [["Sr", "1a", 0, 0, 0], ["Sr", "2d", "1/3", "2/3", 0.3132], ["Mn", "2d", "1/3", "2/3", 0.8415], ["W", "1b", 0, 0, 0.5], ["O", "3e", 0.5, 0, 0], ["O", "6i", 0.162, 0.838, 0.6608]], "relaxed_in": "r²SCAN+U (U = 1.7 eV on Mn and 3 eV on W)", "starting_structure": "a calculated one from the Alexandria database"}, "ground_state": {"method": "r²SCAN+U", "program": "dft", "energy_above_hull_meV_per_atom": 0, "magnetic_order": "ferromagnetic", "kind_of_order_is_decided_in_this_method": false}, "notes_on_the_results": {"notes": ["By Löwdin's projections, Mn's d orbitals hold 5.06 electrons, and dxy + dx²−y² − (dxz + dyz)/2 − dz² is 0.00, with z along the axis of Vzz. These counts move charge from anions to cations, so they compare only between sites with like neighbours, and to about 0.03 electron. A positive imbalance makes Vzz more positive, but uneven p orbitals, which aren't counted, often outweigh it.", "At Sr1, Sr2, W, O1 and O2, a coarser mesh of k-points may change the gradient by up to a quarter, or by 0.04 × 10²¹ V/m² where it is small.", "The remaining notes are on the crystal's structure and ground state.", "The Mn ions lie on a symmetry axis and, by a rough count from the net moment, may have their d level partly filled, and no run started from a Jahn–Teller distortion that alternates from ion to ion. So r²SCAN+U could have missed a gap that needs such a distortion, or an order of the orbitals or charges.", "The electrons with a U may settle in several states, and this is the lowest that a search found in this cell.", "The crystal comes out as a metal with its U, which suits insulators: a U favours moments, and an order of charges or orbitals that would open a gap can be missed."]}, "run_times": {"this_property": ["r²SCAN+U single point with electric field gradients, 2 runs (15 atoms, spin-polarised): 19 s (525 k-points) and 39 s (1,152 k-points) on 16 vCPUs (AMD EPYC).", "r²SCAN+U single point (15 atoms, 525 k-points, spin-polarised): 27 s on 16 vCPUs (AMD EPYC).", "Together these used 23 vCPU-minutes."]}}